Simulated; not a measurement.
{"series": "A molecule breaks one of a surface atom's bonds (the etchant: HF; the surface: α-cristobalite SiO₂(101) with 4.9 single silanols per nm²; the site: 1; the bond: to *O (a back bond); the atom's end groups: F; the atom's bonds to the solid: 3; the atom's replaced neighbours: 2 NH)", "what_changes": "the proton's relay", "about": "These values are gathered from the members' own records, and the series may have further members that aren't given here. A pair of members is compared in the methods that have both. The methods disagree on it if two put it in opposite orders, each by more than any stated margin, and it's otherwise too close to tell if one is within that margin. Signs are counted likewise. A percentage is null where the mean size is within the margin. Agreement between methods doesn't show that they're right.", "quantities": [{"quantity": "the barrier from the lowest earlier minimum on the surface to the saddle, in eV", "methods_and_checks": ["Plane-wave PAW DFT on slabs in VASP 6.6.1, with no zero-point terms. A learned potential proposed the structures, r²SCAN+rVV10 converged them, and any other method is a single point on those. Where 17 saddles from the same search were set against experiments, mostly for small molecules on silicon and metals, r²SCAN+rVV10's energy from the gas was off by 0.38 eV on average (70% of their mean size), and too low in 16. Against seven measured activation energies of eliminations from silanes, halodisilanes and germanes in the gas, r²SCAN+rVV10 with zero-point terms was off by 0.18 eV on average (8%), and missed our mark on the changes between like reactions (0.28 eV off, or about 100% of their mean size). On those molecules ωB97M-V (7%) and CCSD(T) (5%) met our marks. The highest step of one atom's removal didn't predict the measured activation energies of eight whole etches of Si and SiO₂, and missed our mark. Three of those, all by halogens or their atoms, had a stage for which no path to a stable product was found, and the other five were off by 0.8 eV on average (about 80%). These checks, and any counts of repeated searches, are from calculations in our DFT code, another code. The quickest 26 of 28 steps that were searched afresh in both codes had the same sort of outcome, though in one a search found only a part of the path. Their r²SCAN+rVV10 barriers and other energies differed by a mean 0.018 eV (under 2%), and by at most 0.05 eV but for two reaction energies (0.13 and 0.28 eV), whose searches probably found different products. The other 2 weren't compared. RPBE has no dispersion term, so can put a state that dispersion binds, as it does a large adsorbed molecule, far too high. The methods' agreement is therefore also counted without it. A value “on a cluster” is a hybrid's on the slab, corrected to the named method on a cluster that is cut from it, and so isn't independent of that hybrid's."], "members": [{"member": "HF", "note": "Only a later part of the step has a saddle."}, {"member": "H₂O", "note": "Its own record lists a doubt.", "r²SCAN+rVV10": 1.86, "CCSD(T) on a cluster": 1.99, "HSE06-D3(BJ)": 1.99, "rev-vdW-DF2": 1.9, "RPBE": 2.36, "ωB97M-V on a cluster": 1.94}, {"member": "NH₃", "note": "Only a part of the step has a saddle. In its adsorbed complex a proton is shared or has passed to a base."}, {"member": "none", "r²SCAN+rVV10": 1.68, "CCSD(T) on a cluster": 1.94, "HSE06-D3(BJ)": 1.82, "rev-vdW-DF2": 1.69, "RPBE": 1.96, "ωB97M-V on a cluster": 1.83}], "agreement": {"margin": 0.03, "all methods but CCSD(T) on a cluster and RPBE and ωB97M-V on a cluster": {"on_each_member's_sign": {"agree": 2, "disagree": 0}, "on_each_pair's_order": {"agree": 1, "disagree": 0}}, "all methods": {"on_each_member's_sign": {"agree": 2, "disagree": 0}, "on_each_pair's_order": {"agree": 1, "disagree": 0}}, "HSE06-D3(BJ) against r²SCAN+rVV10": {"on_each_member's_sign": {"agree": 2, "disagree": 0}, "on_each_pair's_order": {"agree": 1, "disagree": 0}, "mean_difference": 0.135, "mean_absolute_difference_as_percent_of_the_mean_size": 7.6, "mean_absolute_difference_in_changes_between_members_as_percent_of_their_mean_size": 5.6}, "rev-vdW-DF2 against r²SCAN+rVV10": {"on_each_member's_sign": {"agree": 2, "disagree": 0}, "on_each_pair's_order": {"agree": 1, "disagree": 0}, "mean_difference": 0.025, "mean_absolute_difference_as_percent_of_the_mean_size": 1.4, "mean_absolute_difference_in_changes_between_members_as_percent_of_their_mean_size": 16.7}, "CCSD(T) on a cluster against r²SCAN+rVV10": {"on_each_member's_sign": {"agree": 2, "disagree": 0}, "on_each_pair's_order": {"agree": 1, "disagree": 0}, "mean_difference": 0.195, "mean_absolute_difference_as_percent_of_the_mean_size": 11.0, "mean_absolute_difference_in_changes_between_members_as_percent_of_their_mean_size": 72.2}, "RPBE against r²SCAN+rVV10": {"on_each_member's_sign": {"agree": 2, "disagree": 0}, "on_each_pair's_order": {"agree": 1, "disagree": 0}, "mean_difference": 0.39, "mean_absolute_difference_as_percent_of_the_mean_size": 22.0, "mean_absolute_difference_in_changes_between_members_as_percent_of_their_mean_size": 122.2}, "ωB97M-V on a cluster against r²SCAN+rVV10": {"on_each_member's_sign": {"agree": 2, "disagree": 0}, "on_each_pair's_order": {"agree": 1, "disagree": 0}, "mean_difference": 0.115, "mean_absolute_difference_as_percent_of_the_mean_size": 6.5, "mean_absolute_difference_in_changes_between_members_as_percent_of_their_mean_size": 38.9}}}, {"quantity": "the largest rise on the whole way from the reactants to the products, any desorption included, in eV", "methods_and_checks": ["Plane-wave PAW DFT on slabs in VASP 6.6.1, with no zero-point terms. A learned potential proposed the structures, r²SCAN+rVV10 converged them, and any other method is a single point on those. Where 17 saddles from the same search were set against experiments, mostly for small molecules on silicon and metals, r²SCAN+rVV10's energy from the gas was off by 0.38 eV on average (70% of their mean size), and too low in 16. Against seven measured activation energies of eliminations from silanes, halodisilanes and germanes in the gas, r²SCAN+rVV10 with zero-point terms was off by 0.18 eV on average (8%), and missed our mark on the changes between like reactions (0.28 eV off, or about 100% of their mean size). On those molecules ωB97M-V (7%) and CCSD(T) (5%) met our marks. The highest step of one atom's removal didn't predict the measured activation energies of eight whole etches of Si and SiO₂, and missed our mark. Three of those, all by halogens or their atoms, had a stage for which no path to a stable product was found, and the other five were off by 0.8 eV on average (about 80%). These checks, and any counts of repeated searches, are from calculations in our DFT code, another code. The quickest 26 of 28 steps that were searched afresh in both codes had the same sort of outcome, though in one a search found only a part of the path. Their r²SCAN+rVV10 barriers and other energies differed by a mean 0.018 eV (under 2%), and by at most 0.05 eV but for two reaction energies (0.13 and 0.28 eV), whose searches probably found different products. The other 2 weren't compared. RPBE has no dispersion term, so can put a state that dispersion binds, as it does a large adsorbed molecule, far too high. The methods' agreement is therefore also counted without it. A value “on a cluster” is a hybrid's on the slab, corrected to the named method on a cluster that is cut from it, and so isn't independent of that hybrid's."], "members": [{"member": "HF", "note": "Only a later part of the step has a saddle."}, {"member": "H₂O", "note": "Its own record lists a doubt.", "r²SCAN+rVV10": 1.86, "CCSD(T) on a cluster": 1.99, "HSE06-D3(BJ)": 1.99, "rev-vdW-DF2": 1.9, "RPBE": 2.36, "ωB97M-V on a cluster": 1.94}, {"member": "NH₃", "note": "Its own record lists a doubt. Its path starts with one bond already parted, for which no saddle was located. In its adsorbed complex a proton is shared or has passed to a base. It includes the relay's own desorption. In r²SCAN+rVV10 its surface after the step lies 0.24 eV above the lowest product found, so a better way to the gas may need up to that much less.", "r²SCAN+rVV10": 1.81, "CCSD(T) on a cluster": 1.68, "HSE06-D3(BJ)": 1.81, "rev-vdW-DF2": 1.81, "RPBE": 1.35, "ωB97M-V on a cluster": 1.74}, {"member": "none", "r²SCAN+rVV10": 1.68, "CCSD(T) on a cluster": 1.94, "HSE06-D3(BJ)": 1.82, "rev-vdW-DF2": 1.69, "RPBE": 1.96, "ωB97M-V on a cluster": 1.83}], "agreement": {"margin": 0.03, "all methods but CCSD(T) on a cluster and RPBE and ωB97M-V on a cluster": {"on_each_member's_sign": {"agree": 3, "disagree": 0}, "on_each_pair's_order": {"agree": 2, "disagree": 0, "too_close_to_tell": 1}}, "all methods": {"on_each_member's_sign": {"agree": 3, "disagree": 0}, "on_each_pair's_order": {"agree": 2, "disagree": 1}}, "HSE06-D3(BJ) against r²SCAN+rVV10": {"on_each_member's_sign": {"agree": 3, "disagree": 0}, "on_each_pair's_order": {"agree": 2, "disagree": 0, "too_close_to_tell": 1}, "mean_difference": 0.09, "mean_absolute_difference_as_percent_of_the_mean_size": 5.0, "mean_absolute_difference_in_changes_between_members_as_percent_of_their_mean_size": 77.8}, "rev-vdW-DF2 against r²SCAN+rVV10": {"on_each_member's_sign": {"agree": 3, "disagree": 0}, "on_each_pair's_order": {"agree": 3, "disagree": 0}, "mean_difference": 0.0167, "mean_absolute_difference_as_percent_of_the_mean_size": 0.9, "mean_absolute_difference_in_changes_between_members_as_percent_of_their_mean_size": 22.2}, "CCSD(T) on a cluster against r²SCAN+rVV10": {"on_each_member's_sign": {"agree": 3, "disagree": 0}, "on_each_pair's_order": {"agree": 2, "disagree": 1}, "mean_difference": 0.0867, "mean_absolute_difference_as_percent_of_the_mean_size": 9.7, "mean_absolute_difference_in_changes_between_members_as_percent_of_their_mean_size": 216.7}, "RPBE against r²SCAN+rVV10": {"on_each_member's_sign": {"agree": 3, "disagree": 0}, "on_each_pair's_order": {"agree": 2, "disagree": 1}, "mean_difference": 0.107, "mean_absolute_difference_as_percent_of_the_mean_size": 23.2, "mean_absolute_difference_in_changes_between_members_as_percent_of_their_mean_size": 533.3}, "ωB97M-V on a cluster against r²SCAN+rVV10": {"on_each_member's_sign": {"agree": 3, "disagree": 0}, "on_each_pair's_order": {"agree": 2, "disagree": 1}, "mean_difference": 0.0533, "mean_absolute_difference_as_percent_of_the_mean_size": 5.6, "mean_absolute_difference_in_changes_between_members_as_percent_of_their_mean_size": 122.2}}}, {"quantity": "the saddle's energy from the gas, in eV", "methods_and_checks": ["Plane-wave PAW DFT on slabs in VASP 6.6.1, with no zero-point terms. A learned potential proposed the structures, r²SCAN+rVV10 converged them, and any other method is a single point on those. Where 17 saddles from the same search were set against experiments, mostly for small molecules on silicon and metals, r²SCAN+rVV10's energy from the gas was off by 0.38 eV on average (70% of their mean size), and too low in 16. Against seven measured activation energies of eliminations from silanes, halodisilanes and germanes in the gas, r²SCAN+rVV10 with zero-point terms was off by 0.18 eV on average (8%), and missed our mark on the changes between like reactions (0.28 eV off, or about 100% of their mean size). On those molecules ωB97M-V (7%) and CCSD(T) (5%) met our marks. The highest step of one atom's removal didn't predict the measured activation energies of eight whole etches of Si and SiO₂, and missed our mark. Three of those, all by halogens or their atoms, had a stage for which no path to a stable product was found, and the other five were off by 0.8 eV on average (about 80%). These checks, and any counts of repeated searches, are from calculations in our DFT code, another code. The quickest 26 of 28 steps that were searched afresh in both codes had the same sort of outcome, though in one a search found only a part of the path. Their r²SCAN+rVV10 barriers and other energies differed by a mean 0.018 eV (under 2%), and by at most 0.05 eV but for two reaction energies (0.13 and 0.28 eV), whose searches probably found different products. The other 2 weren't compared. RPBE has no dispersion term, so can put a state that dispersion binds, as it does a large adsorbed molecule, far too high. The methods' agreement is therefore also counted without it. A value “on a cluster” is a hybrid's on the slab, corrected to the named method on a cluster that is cut from it, and so isn't independent of that hybrid's."], "members": [{"member": "HF", "note": "Only a later part of the step has a saddle."}, {"member": "H₂O", "note": "Its own record lists a doubt.", "CCSD(T) on a cluster": 0.89, "HSE06-D3(BJ)": 0.77, "rev-vdW-DF2": 0.65, "RPBE": 1.67, "ωB97M-V on a cluster": 0.76}, {"member": "NH₃", "note": "Only a part of the step has a saddle. In its adsorbed complex a proton is shared or has passed to a base."}, {"member": "none", "r²SCAN+rVV10": 0.99, "CCSD(T) on a cluster": 1.33, "HSE06-D3(BJ)": 1.19, "rev-vdW-DF2": 1.06, "RPBE": 1.59, "ωB97M-V on a cluster": 1.2}]}, {"quantity": "the adsorption energy, in eV", "methods_and_checks": ["Plane-wave PAW DFT on slabs in VASP 6.6.1, with no zero-point terms. A learned potential proposed the structures, r²SCAN+rVV10 converged them, and any other method is a single point on those. Where 17 saddles from the same search were set against experiments, mostly for small molecules on silicon and metals, r²SCAN+rVV10's energy from the gas was off by 0.38 eV on average (70% of their mean size), and too low in 16. Against seven measured activation energies of eliminations from silanes, halodisilanes and germanes in the gas, r²SCAN+rVV10 with zero-point terms was off by 0.18 eV on average (8%), and missed our mark on the changes between like reactions (0.28 eV off, or about 100% of their mean size). On those molecules ωB97M-V (7%) and CCSD(T) (5%) met our marks. The highest step of one atom's removal didn't predict the measured activation energies of eight whole etches of Si and SiO₂, and missed our mark. Three of those, all by halogens or their atoms, had a stage for which no path to a stable product was found, and the other five were off by 0.8 eV on average (about 80%). These checks, and any counts of repeated searches, are from calculations in our DFT code, another code. The quickest 26 of 28 steps that were searched afresh in both codes had the same sort of outcome, though in one a search found only a part of the path. Their r²SCAN+rVV10 barriers and other energies differed by a mean 0.018 eV (under 2%), and by at most 0.05 eV but for two reaction energies (0.13 and 0.28 eV), whose searches probably found different products. The other 2 weren't compared. RPBE has no dispersion term, so can put a state that dispersion binds, as it does a large adsorbed molecule, far too high. The methods' agreement is therefore also counted without it. A value “on a cluster” is a hybrid's on the slab, corrected to the named method on a cluster that is cut from it, and so isn't independent of that hybrid's."], "members": [{"member": "HF", "note": "Its own record lists a doubt. Its path starts with one bond already parted, for which no saddle was located.", "r²SCAN+rVV10": -1.44, "CCSD(T) on a cluster": -1.28, "HSE06-D3(BJ)": -1.31, "rev-vdW-DF2": -1.34, "RPBE": -0.76, "ωB97M-V on a cluster": -1.32}, {"member": "H₂O", "note": "Its own record lists a doubt.", "r²SCAN+rVV10": -1.35, "CCSD(T) on a cluster": -1.1, "HSE06-D3(BJ)": -1.23, "rev-vdW-DF2": -1.24, "RPBE": -0.69, "ωB97M-V on a cluster": -1.17}, {"member": "NH₃", "note": "Its own record lists a doubt. Its path starts with one bond already parted, for which no saddle was located. In its adsorbed complex a proton is shared or has passed to a base.", "r²SCAN+rVV10": -1.81, "CCSD(T) on a cluster": -1.56, "HSE06-D3(BJ)": -1.69, "rev-vdW-DF2": -1.71, "RPBE": -0.94, "ωB97M-V on a cluster": -1.67}, {"member": "none", "r²SCAN+rVV10": -0.69, "CCSD(T) on a cluster": -0.61, "HSE06-D3(BJ)": -0.63, "rev-vdW-DF2": -0.63, "RPBE": -0.37, "ωB97M-V on a cluster": -0.63}], "agreement": {"margin": 0.03, "all methods but CCSD(T) on a cluster and RPBE and ωB97M-V on a cluster": {"on_each_member's_sign": {"agree": 4, "disagree": 0}, "on_each_pair's_order": {"agree": 6, "disagree": 0}}, "all methods": {"on_each_member's_sign": {"agree": 4, "disagree": 0}, "on_each_pair's_order": {"agree": 6, "disagree": 0}}, "HSE06-D3(BJ) against r²SCAN+rVV10": {"on_each_member's_sign": {"agree": 4, "disagree": 0}, "on_each_pair's_order": {"agree": 6, "disagree": 0}, "mean_difference": 0.108, "mean_absolute_difference_as_percent_of_the_mean_size": 8.1, "mean_absolute_difference_in_changes_between_members_as_percent_of_their_mean_size": 6.1}, "rev-vdW-DF2 against r²SCAN+rVV10": {"on_each_member's_sign": {"agree": 4, "disagree": 0}, "on_each_pair's_order": {"agree": 6, "disagree": 0}, "mean_difference": 0.0925, "mean_absolute_difference_as_percent_of_the_mean_size": 7.0, "mean_absolute_difference_in_changes_between_members_as_percent_of_their_mean_size": 4.3}, "CCSD(T) on a cluster against r²SCAN+rVV10": {"on_each_member's_sign": {"agree": 4, "disagree": 0}, "on_each_pair's_order": {"agree": 6, "disagree": 0}, "mean_difference": 0.185, "mean_absolute_difference_as_percent_of_the_mean_size": 14.0, "mean_absolute_difference_in_changes_between_members_as_percent_of_their_mean_size": 17.4}, "RPBE against r²SCAN+rVV10": {"on_each_member's_sign": {"agree": 4, "disagree": 0}, "on_each_pair's_order": {"agree": 6, "disagree": 0}, "mean_difference": 0.633, "mean_absolute_difference_as_percent_of_the_mean_size": 47.8, "mean_absolute_difference_in_changes_between_members_as_percent_of_their_mean_size": 48.4}, "ωB97M-V on a cluster against r²SCAN+rVV10": {"on_each_member's_sign": {"agree": 4, "disagree": 0}, "on_each_pair's_order": {"agree": 6, "disagree": 0}, "mean_difference": 0.125, "mean_absolute_difference_as_percent_of_the_mean_size": 9.5, "mean_absolute_difference_in_changes_between_members_as_percent_of_their_mean_size": 11.0}}}, {"quantity": "the reaction energy, in eV", "methods_and_checks": ["Plane-wave PAW DFT on slabs in VASP 6.6.1, with no zero-point terms. A learned potential proposed the structures, r²SCAN+rVV10 converged them, and any other method is a single point on those. Where 17 saddles from the same search were set against experiments, mostly for small molecules on silicon and metals, r²SCAN+rVV10's energy from the gas was off by 0.38 eV on average (70% of their mean size), and too low in 16. Against seven measured activation energies of eliminations from silanes, halodisilanes and germanes in the gas, r²SCAN+rVV10 with zero-point terms was off by 0.18 eV on average (8%), and missed our mark on the changes between like reactions (0.28 eV off, or about 100% of their mean size). On those molecules ωB97M-V (7%) and CCSD(T) (5%) met our marks. The highest step of one atom's removal didn't predict the measured activation energies of eight whole etches of Si and SiO₂, and missed our mark. Three of those, all by halogens or their atoms, had a stage for which no path to a stable product was found, and the other five were off by 0.8 eV on average (about 80%). These checks, and any counts of repeated searches, are from calculations in our DFT code, another code. The quickest 26 of 28 steps that were searched afresh in both codes had the same sort of outcome, though in one a search found only a part of the path. Their r²SCAN+rVV10 barriers and other energies differed by a mean 0.018 eV (under 2%), and by at most 0.05 eV but for two reaction energies (0.13 and 0.28 eV), whose searches probably found different products. The other 2 weren't compared. RPBE has no dispersion term, so can put a state that dispersion binds, as it does a large adsorbed molecule, far too high. The methods' agreement is therefore also counted without it. A value “on a cluster” is a hybrid's on the slab, corrected to the named method on a cluster that is cut from it, and so isn't independent of that hybrid's. A relay comes back unchanged, so it can't change this energy. Any differences here only show which forms of the surface and the product each case's search found."], "members": [{"member": "HF", "note": "Its own record lists a doubt. It's to the lowest product found. The path's own is -0.07 eV in r²SCAN+rVV10.", "r²SCAN+rVV10": -0.24, "HSE06-D3(BJ)": -0.1, "rev-vdW-DF2": -0.17, "RPBE": 0.09}, {"member": "H₂O", "note": "Its own record lists a doubt. It's to the lowest product found. The path's own is -0.12 eV in r²SCAN+rVV10.", "r²SCAN+rVV10": -0.24, "HSE06-D3(BJ)": -0.1, "rev-vdW-DF2": -0.17, "RPBE": 0.09}, {"member": "NH₃", "note": "Its own record lists a doubt. In its adsorbed complex a proton is shared or has passed to a base. It's to the lowest product found. The path's own is -0.01 eV in r²SCAN+rVV10.", "r²SCAN+rVV10": -0.24, "HSE06-D3(BJ)": -0.1, "rev-vdW-DF2": -0.17, "RPBE": 0.09}, {"member": "none", "note": "It's to the lowest product found. The path's own is -0.17 eV in r²SCAN+rVV10.", "r²SCAN+rVV10": -0.24, "HSE06-D3(BJ)": -0.11, "rev-vdW-DF2": -0.17, "RPBE": 0.1}], "agreement": {"margin": 0.03, "all methods but RPBE": {"on_each_member's_sign": {"agree": 4, "disagree": 0}, "on_each_pair's_order": {"agree": 0, "disagree": 0, "too_close_to_tell": 6}}, "all methods": {"on_each_member's_sign": {"agree": 0, "disagree": 4}, "on_each_pair's_order": {"agree": 0, "disagree": 0, "too_close_to_tell": 6}}, "HSE06-D3(BJ) against r²SCAN+rVV10": {"on_each_member's_sign": {"agree": 4, "disagree": 0}, "on_each_pair's_order": {"agree": 0, "disagree": 0, "too_close_to_tell": 6}, "mean_difference": 0.137, "mean_absolute_difference_as_percent_of_the_mean_size": 57.3, "mean_absolute_difference_in_changes_between_members_as_percent_of_their_mean_size": null}, "rev-vdW-DF2 against r²SCAN+rVV10": {"on_each_member's_sign": {"agree": 4, "disagree": 0}, "on_each_pair's_order": {"agree": 0, "disagree": 0, "too_close_to_tell": 6}, "mean_difference": 0.07, "mean_absolute_difference_as_percent_of_the_mean_size": 29.2, "mean_absolute_difference_in_changes_between_members_as_percent_of_their_mean_size": null}, "RPBE against r²SCAN+rVV10": {"on_each_member's_sign": {"agree": 0, "disagree": 4}, "on_each_pair's_order": {"agree": 0, "disagree": 0, "too_close_to_tell": 6}, "mean_difference": 0.332, "mean_absolute_difference_as_percent_of_the_mean_size": 138.5, "mean_absolute_difference_in_changes_between_members_as_percent_of_their_mean_size": null}}}]}